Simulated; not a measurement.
{"formula": "FrZnAmSe3", "space_group": "Cmcm", "property": "magnetic ground state among collinear orders", "method": {"name": "r²SCAN+rVV10", "program": "dft", "known_error": "On compounds of Ce, Yb and the actinides in our tests, it told rightly whether a magnet has a net moment or is an antiferromagnet in 29 of 41, and gave moments to 30 of 43 that have no magnetic order."}, "notes": ["The moments are spins alone, and a site's is that within a sphere whose radius is about 0.4 of its atom's shortest bond.", "A label such as Se1 counts that element's sites, in the structure's order.", "The values with spin–orbit coupling rest on a further run, with no atom moved and the spins started along c. All the others leave it out.", "The polarisation is averaged over about 0.1 eV.", "Nearly all the compounds of Am and Fr from which the hull is built are copies of like elements' compounds, so a missing competing phase is likelier than usual.", "A partly filled 5f shell has several states in r²SCAN, and a calculation can end in one that is up to 0.1 eV per atom above the lowest, with another gap and another ranking of the magnetic orders. In our tests, r²SCAN's volumes for metals with moments on americium ran from 4 to 15% too large. In our tests against measurement, r²SCAN bound trivalent americium too weakly, by about 0.8 eV for each Am atom, and tetravalent by 0.4. So it can make americium divalent where it really isn't.", "The moments on americium are the spins alone, without the orbital moment. In trivalent americium, the usual kind, the orbital moment cancels the spin, so americium may really have no moment.", "r²SCAN+rVV10 can give a metal moments that are too large, or that the real one lacks, and can choose the wrong order."], "caution": "Some of these results are doubtful; see the notes after them.", "structure": {"cell": {"a": 4.216, "b": 15.952, "c": 11.212}, "sites": [["Fr", "4c", 0, 0.2606, 0.25], ["Zn", "4c", 0, 0.5396, 0.25], ["Am", "4a", 0, 0, 0], ["Se", "4c", 0, 0.9484, 0.25], ["Se", "8f", 0, 0.3824, 0.5633]], "relaxed_in": "r²SCAN+rVV10", "starting_structure": "a guess, made by putting other elements into another crystal's structure, with its cell estimated from like compounds, by learned potentials and a fit to DFT's volumes"}, "values": {"magnetic_order": "ferromagnetic", "kind_of_order_is_decided_in_this_method": false, "net_moment_μB_per_formula_unit": 6.0, "magnetisation_T": 0.37, "site_moments_μB": {"Am": 6.0, "Se1": -0.05, "Se2": -0.09}, "spin_polarisation_at_fermi_level_percent": 100, "whole_band_gap_of_the_insulating_spin_eV": 2.82, "with_spin_orbit": {"sizes_of_spin_moments_μB": {"Am": 5.78}, "net_spin_moment_μB_per_formula_unit": 5.85}, "without_it_on_the_same_k_points": {"sizes_of_spin_moments_μB": {"Am": 6.0}, "net_spin_moment_μB_per_formula_unit": 6.0}, "list_of_orders": [{"order": "parallel spins", "energy_meV_per_magnetic_atom": 0}, {"order": "spins opposed in none of the Am–Am pairs at 4.22 Å, none at 5.61 Å and all at 8.25 Å", "energy_meV_per_magnetic_atom": 0.4}, {"order": "spins opposed in none of the Am–Am pairs at 4.22 Å, half at 5.61 Å and all at 8.25 Å", "energy_meV_per_magnetic_atom": 12.3}, {"order": "spins opposed in none of the Am–Am pairs at 4.22 Å, half at 5.61 Å and none at 8.25 Å", "energy_meV_per_magnetic_atom": 13.2}, {"order": "spins opposed in none of the Am–Am pairs at 4.22 Å, all at 5.61 Å and all at 8.25 Å", "energy_meV_per_magnetic_atom": 19.8}]}, "ground_state": {"method": "r²SCAN+rVV10", "program": "dft", "energy_above_hull_meV_per_atom": 0}, "notes_on_the_results": {"notes": ["By their coarse meshes of k-points, the list's energies can be several meV off.", "The magnetic order is undecided, since the lowest states are too close to rank with confidence. One of them has opposed spins and no net moment, and the values are for another. The pairs that Se bridges at over 140° are Am–Se–Am at 5.61 Å (147°).", "This is the lowest state found from nine collinear starts. The list's distances and energies, per Am, are from rougher runs with fewer k-points, on the structure relaxed from parallel spins. With the full k-points, and relaxed only where that promised a gain, the best other state lies 0.7 meV per Am higher. The list leaves out further states, from +20 up.", "It is a half-metal, with its gap in the minority spin. DFT can miss strong correlation in the 5f bands of americium, so the real states at the Fermi level may be quite different.", "Spin–orbit coupling takes the ground state's density of states at the Fermi level from 0.38 to 0.47 per eV per atom."]}}